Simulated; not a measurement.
{"defect": "Al in place of W", "place": "in the electrode's outer plane at interface 1", "stack": "monoclinic HfO₂(010) between W(110) electrodes", "series": ["The electrode's outermost W site at interface 1, in a stack of monoclinic HfO₂(010) between W(110) electrodes, by what takes it", "Al in place of W, in a stack of monoclinic HfO₂(010) between W(110) electrodes, by its depth"], "model": "The clean cell has 243 atoms and an area of 107 Å², with sides of 10.6 and 10.2 Å. It repeats the electrode and the oxide with no vacuum, so it's a shorted capacitor with two interfaces, whose outer planes of metal are 21.1 Å apart. The electrode is 5 atomic planes of bcc W(110). It's strained by +1.9% and −1.6% in the plane, to fit the oxide, which has r²SCAN's lattice. The oxide has its exact formula, with no further oxygen for the electrode. From interface 1 to 2, its planes of 8 cations have 8, 16, 16, 16, 16, 16, 16 and 8 O atoms before, between and after them. The learned potential PET-MAD annealed its faces from 2200 K, with springs that kept the electrode whole and the layers from mixing. r²SCAN took the lowest of 3 such stacks, tried 14 local disturbances on it (none of the last round lowered it by over 0.06 eV), and relaxed its atoms and period. It is one model, and a real interface has many structures.", "method": "Plane-wave PAW DFT, with waves that fade out about a cutoff of 510 eV and end at 561, a shifted 2×2×1 k-mesh and 0.2 eV of Gaussian smearing, extrapolated to none. The meta-GGA r²SCAN relaxed all the atoms. The screened hybrid HSE06, the meta-GGA LAK and the GGA PBEsol are single points on its structures. Each functional's last run had a search for lower electronic states, and a free spin unless a note says otherwise. A hybrid gives the oxide the widest gap of these, and is the least suited to the metal. The learned potential PET-MAD relaxed 11 starts at this site. r²SCAN relaxed 3 of the resulting forms. Before r²SCAN's lowest form was chosen, another learned potential relaxed 64 distortions of the best so far, and r²SCAN relaxed 3 of the new forms that it gave. The lattice is the clean stack's. Every formation energy includes r²SCAN's step to a 4×4×1 mesh, which is +0.08 eV. The oxide's band edges are its bulk's in the same functional, lined up by the potential at its inner atoms. The cell is neutral, so any charge on the defect comes from the electrodes, whose Fermi level sets it. Every value is for this cell's 9.4 × 10¹³ defects per cm², with no correction to a lone defect. Inside the oxide that density favours smaller charges, lowers a positive defect's levels and raises a negative one's. No value has vibrations or temperature.", "known_errors": "Against 10 measured barriers for electrons, in stacks with stoichiometric interfaces, HSE06 was 1.34 eV off on average (42% of their size), mostly too low. That failed our check, as it did no better between like cases than predicting no change. Against 8 measured barriers for electrons, in stacks with oxidised interfaces, HSE06 was 0.80 eV off on average (25% of their size), mostly too low. That failed our check, as it did no better between like cases than predicting no change. A defect's shift of the barrier had the measured sign in 9 of 9 cases in HSE06, as a median over sites, though 7 of those medians were under 0.1 eV. No formation energy or size of a shift was checked. Where this model's barriers differ from a real gate's, a defect inside the oxide can take another charge there, and its energy differs by about its charge times that. In r²SCAN, doubling the cell's area (at one k-point) lowered the formation energies of charged defects inside the oxide by 0.07 to 0.21 eV in HfO₂ (four cases, averaging 3.5% of their mean size) and by 0.4 to 0.5 eV in SiO₂ (three, 23%). It moved two in amorphous Al₂O₃ by −0.1 and +0.7 eV, the second of which had rebuilt the small cell's glass, and two at an interface by up to 0.06 eV. A harder search, from other random starts, agreed within 0.02 eV in 22 of 23 sampled cases, and lowered one O vacancy in a glass by 1.4 eV (23%). Both used only PET-MAD. Further starts from another learned potential lowered 5 of 50 cases by over 0.1 eV, by a median of 0.4 eV (19%) and up to 4.8, and the method says whether this case had those. No search annealed, so a lower form can still be missed, above all in a glass.", "notes": ["In r²SCAN O79 has left its site, 1.4 Å from the electrode's outer plane at interface 1, for a place 3.2 Å away and 1.9 Å from the electrode's outer plane at interface 1. O78 also moved by over 1.7 Å. So the values are of the defect together with that rearrangement.", "The barrier's shift is this form's, and not the defect's in general. In r²SCAN another form is 0.07 eV higher, and at this cell's density shifts it by −0.07 eV instead of +0.10.", "In LAK the spins of far atoms differ from the clean stack's, which adds noise to that energy."], "conventions": "A formation energy exchanges atoms with fcc Al and bcc W. A solid element has its r²SCAN structure and no spin, and a hybrid's energy for a metal is a doubtful zero. Edges and peaks count from the Fermi level, and the near atoms' places from the defect, with z rising through the oxide from interface 1 to 2. The barrier runs from the Fermi level to the oxide's conduction edge. The bands' shift fades towards a far electrode because the two are shorted. The barrier's shift follows that of the bands back to the nearer interface, and a positive one raises the electrode's effective work function.", "the_site_in_the_clean_stack_in_r²SCAN": [{"atom": "W73", "bonds_angstrom": ["O 2.17", "O 2.21", "W 2.70", "W 2.72", "W 2.74", "W 2.76", "W 3.01", "W 3.13", "W 3.13", "W 3.21"], "bader_charge": 0.36}], "electron_barrier_of_the_clean_interface_eV": {"HSE06": 1.43, "LAK": 1.17, "r²SCAN": 1.04, "PBEsol": 0.79}, "agreement_of_the_functionals": {"formation_energy": "the same sign in all, with a spread of 0.34 eV, or 29% of its mean size", "shift_of_the_barrier": "the same sign in all, with a spread of 0.02 eV, or 21% of its mean size"}, "relaxed_structure": {"r²SCAN": {"bonds_angstrom": {"Al244": {"O81": 1.97, "W74": 2.69, "W55": 2.74, "W47": 2.77, "W69": 2.8, "W61": 3.02, "W56": 3.11, "W46": 3.16, "W62": 3.19}}, "new_bonds_between_host_atoms_angstrom": {"W69–O79": 2.04, "W70–O78": 2.12, "W75–O83": 2.11, "O78–Hf88": 2.12, "O79–Hf90": 2.04}, "broken_bonds_angstrom": {"W62–O79": 5.36, "W69–O78": 3.12, "W74–O79": 3.74, "O78–Hf90": 3.73}, "largest_move_of_a_host_atom_angstrom": {"within 5 Å": 3.19, "beyond": 0.34}, "near_atoms_angstrom": {"Al244": [0.0, 0.0, 0.0], "O81": [-0.25, -1.23, 1.52], "W74": [2.69, -0.06], "W55": [1.19, -1.02, -2.25], "W47": [-1.31, 1.01, -2.22], "W72": [-0.35, -2.75, -0.06], "W69": [2.73, 0.62, -0.06], "O77": [-2.47, 0.53, 1.52], "O79": [2.29, 0.36, 1.91], "W61": [-2.93, -0.73, -0.07], "W56": [1.43, 1.66, -2.2], "W46": [-1.52, -1.67, -2.2], "W62": [-2.47, 2.01, 0.08], "W68": [2.46, -2.12, -0.12], "Hf87": [1.1, 1.83, 2.49], "Hf91": [-1.78, -0.55, 3.03], "O95": [-0.1, 0.55, 3.6]}}}, "other_minima_without_the_electronic_search": {"r²SCAN": [{"eV_higher": 0.07, "bonded_to": "eight W, one Hf and one O"}, {"eV_higher": 0.27, "bonded_to": "seven W and one O"}, {"eV_higher": 0.48, "bonded_to": "ten W and one Hf"}, {"eV_higher": 0.7, "bonded_to": "five W and two O"}]}, "electrons": {"HSE06": {"oxide_edges_nearest_the_defect_in_the_clean_stack_eV": {"valence": -4.25, "conduction": 1.43}, "bader_charges": {"Al244": 1.55, "O81": -1.52, "W74": -0.4, "W55": -0.19, "W47": -0.12, "W69": 0.19, "W61": 0.13}, "their_changes_from_the_clean_stack": {"O81": -0.14, "W74": -0.85, "W55": -0.18, "W47": -0.18, "W69": -0.06, "W61": -0.12}, "spin_on_the_near_atoms_muB": 0.0, "shift_of_the_oxide's_bands_eV_by_distance_from_that_interface": {"4 Å": 0.02, "8 Å": 0.07, "11 Å": 0.05, "14 Å": 0.03, "17 Å": 0.02}}, "LAK": {"oxide_edges_nearest_the_defect_in_the_clean_stack_eV": {"valence": -3.63, "conduction": 1.17}, "bader_charges": {"Al244": 1.58, "O81": -1.51, "W74": -0.45, "W55": -0.2, "W69": 0.19}, "their_changes_from_the_clean_stack": {"O81": -0.13, "W74": -0.9, "W55": -0.2, "W47": -0.19, "W69": -0.07, "W61": -0.12}, "spin_on_the_near_atoms_muB": 0.02, "shift_of_the_oxide's_bands_eV_by_distance_from_that_interface": {"4 Å": 0.04, "8 Å": 0.08, "11 Å": 0.06, "14 Å": 0.04, "17 Å": 0.02}}, "r²SCAN": {"oxide_edges_nearest_the_defect_in_the_clean_stack_eV": {"valence": -3.54, "conduction": 1.04}, "bader_charges": {"Al244": 1.56, "O81": -1.5, "W74": -0.39, "W55": -0.2, "W47": -0.12, "W69": 0.18, "W61": 0.12}, "their_changes_from_the_clean_stack": {"O81": -0.15, "W74": -0.84, "W55": -0.19, "W47": -0.18, "W69": -0.07}, "spin_on_the_near_atoms_muB": 0.0, "shift_of_the_oxide's_bands_eV_by_distance_from_that_interface": {"4 Å": 0.03, "8 Å": 0.07, "11 Å": 0.05, "14 Å": 0.03, "17 Å": 0.02}}, "PBEsol": {"oxide_edges_nearest_the_defect_in_the_clean_stack_eV": {"valence": -3.19, "conduction": 0.79}, "bader_charges": {"Al244": 1.42, "O81": -1.45, "W74": -0.31, "W55": -0.17, "W47": -0.1, "W69": 0.19, "W61": 0.14}, "their_changes_from_the_clean_stack": {"O81": -0.15, "W74": -0.75, "W55": -0.16, "W47": -0.16, "W69": -0.05}, "spin_on_the_near_atoms_muB": 0.0, "shift_of_the_oxide's_bands_eV_by_distance_from_that_interface": {"4 Å": 0.03, "8 Å": 0.07, "11 Å": 0.04, "14 Å": 0.03, "17 Å": 0.02}}}, "run_times": ["search of the defect's forms with the learned potential PET-MAD (243 atoms): 220 s on 16 vCPUs (AMD EPYC).", "relaxation with r²SCAN, 8 runs (243 atoms): 144 to 3,773 s each on 16 vCPUs (AMD EPYC, AMD EPYC 9755, Intel Xeon, Intel Xeon 6975P-C, Intel Xeon Platinum 8375C).", "single point with r²SCAN, 4 runs (243 atoms): 370 to 2,244 s each on 32 vCPUs (AMD EPYC, AMD EPYC 9755).", "relaxations with a learned potential, and not DFT (243 atoms): 11 s on one shared H100.", "single point with HSE06 (243 atoms): 525 s on one H200.", "run in the DFT code that needed a larger machine (243 atoms): 5,995 s on 60 vCPUs (AMD EPYC).", "single point with HSE06 (243 atoms): 303 s on one H100.", "single point with LAK, 2 runs (243 atoms): 4,608 to 7,609 s each on 32 vCPUs (AMD EPYC, AMD EPYC 9755).", "single point with PBEsol, 2 runs (243 atoms): 478 to 1,171 s each on 32 vCPUs (AMD EPYC, Intel Xeon)."]}